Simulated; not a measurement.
{"formula": "Sc6Mg5Zn", "space_group": "Cmmm", "property": "electric field gradients and quadrupole couplings", "method": {"name": "r²SCAN", "program": "dft", "known_error": "In our tests on 74 crystals, none a known magnet or with a U, 83 quadrupole couplings lay typically 10% from the measured ones, but small ones can be far off, and in four salts with nearly degenerate d orbitals Fe's Mössbauer splittings were mostly 1.6 to 3 times too large."}, "notes": ["The gradients are for atoms at rest. Vzz is the tensor's principal value of largest size. A coupling is the size of eQVzz/h, for the isotope's tabulated quadrupole moment Q (Stone, IAEA, INDC(NDS)-0833, 2021). A site's number counts its element's sites in the structure's order.", "The gradients are those of the magnetic state, whose order, uneven filling of the orbitals or slight distortion can give a site a gradient or an asymmetry that the structure's symmetry forbids. Where it makes a site's atoms differ, the largest is given. An NQR line leaves out the hyperfine field of that order, which would split it."], "caution": "Some of these results are doubtful; see the notes after them.", "values": {"sites": {"Sc1": {"Vzz_1e21_V_per_m2": 0.73, "asymmetry": 0.42, "Vzz_axis": "along c (towards a neighbouring Sc)", "isotope": "45Sc", "quadrupole_coupling_size_MHz": 3.86, "highest_NQR_line_MHz": 0.812}, "Sc2": {"Vzz_1e21_V_per_m2": -0.48, "asymmetry": 0.44, "Vzz_axis": "at 32° to its shortest bond (to Zn)", "isotope": "45Sc", "quadrupole_coupling_size_MHz": 2.53, "highest_NQR_line_MHz": 0.531}, "Mg1": {"Vzz_1e21_V_per_m2": 0.31, "asymmetry": 0.13, "isotope": "25Mg", "quadrupole_coupling_size_MHz": 1.47, "highest_NQR_line_MHz": 0.44}, "Mg2": {"Vzz_1e21_V_per_m2": -0.16, "asymmetry": 0.08, "isotope": "25Mg", "quadrupole_coupling_size_MHz": 0.791, "highest_NQR_line_MHz": 0.237}, "Mg3": {"Vzz_1e21_V_per_m2": 0.09, "asymmetry": 0.84, "isotope": "25Mg", "quadrupole_coupling_size_MHz": 0.425, "highest_NQR_line_MHz": 0.115}, "Zn": {"Vzz_1e21_V_per_m2": 0.22, "asymmetry": 0.83, "isotope": "67Zn", "quadrupole_coupling_size_MHz": 0.64, "highest_NQR_line_MHz": 0.174}}}, "structure": {"cell": {"a": 5.009, "b": 15.054, "c": 7.132}, "sites": [["Sc", "4k", 0, 0, 0.2646], ["Sc", "8n", 0, 0.3405, 0.2588], ["Mg", "2b", 0.5, 0, 0], ["Mg", "4i", 0, 0.1691, 0], ["Mg", "4j", 0, 0.1731, 0.5], ["Zn", "2c", 0.5, 0, 0.5]], "relaxed_in": "r²SCAN", "starting_structure": "a calculated one from the Alexandria database"}, "ground_state": {"method": "r²SCAN", "program": "dft", "energy_above_hull_meV_per_atom": 18, "magnetic_order": "ferromagnetic", "kind_of_order_is_decided_in_this_method": false}, "notes_on_the_results": {"notes": ["At Mg1, Mg2, Mg3 and Zn, a coarser mesh of k-points may change the gradient by up to a quarter, or by 0.04 × 10²¹ V/m² where it is small.", "Where the asymmetry is near 1, Vzz's sign and axis say little.", "The remaining notes are on the crystal's structure and ground state.", "The magnetic order is undecided, since the lowest states are too close to rank with confidence. DFT often gives a metal weak moments that the real one lacks, so this one's may not be real."]}, "run_times": {"this_property": ["r²SCAN single point with electric field gradients, 2 runs (12 atoms, spin-polarised): 34 s (320 k-points) and 1.8 min (648 k-points) on 16 vCPUs (AMD EPYC)."]}}